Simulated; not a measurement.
{"formula": "Sb2Se3", "space_group": "Pnma", "property": "a calculation that gave no result", "of": "the electronic permittivity and Born charges in a chosen functional, on the same structure", "method": {"name": "the electrons' response, starting from the crystal as relaxed in r²SCAN+rVV10", "program": "our DFT code", "settings": {"functional": "hse06"}, "in_general": "Perturbation theory in the chosen functional, with no U, gives the electrons' response to a uniform field, with local fields and exchange and correlation. The structure and magnetic order stay the ground state's, so a difference between functionals is the electrons' alone. Against about 20 crystals' measurements, the mean permittivity in PBEsol was typically 10% high, in r²SCAN 4% high and in HSE06 2% off, more at narrow gaps. Our DFT code, or in a repeat VASP, gives the permittivity and the Born charges, and our own scripts impose the crystal's symmetry and the charges' sum rule, and take square roots for the indices."}, "notes": ["Its times may leave out other runs that it had begun."], "structure": {"cell": {"a": 12.01, "b": 3.989, "c": 11.599}, "sites": [["Sb", "4c", 0.0302, 0.25, 0.1708], ["Sb", "4c", 0.3551, 0.25, 0.9615], ["Se", "4c", 0.053, 0.25, 0.6287], ["Se", "4c", 0.2105, 0.25, 0.306], ["Se", "4c", 0.372, 0.25, 0.5541]], "relaxed_in": "r²SCAN+rVV10", "starting_structure": "a measured one from the Crystallography Open Database"}, "notes_on_the_results": {"notes": ["It was stopped before it finished."]}, "run_times": {"this_calculation": ["Our DFT code, HSE06 single point (20 atoms, 20 k-points): 6.2 min on 16 vCPUs (Intel Xeon).", "Our DFT code, HSE06 DFPT permittivity and Born charges with their ground state, unfinished (20 atoms, 20 k-points): 5.0 h on 16 vCPUs (AMD EPYC).", "Together these used 82 vCPU-hours."]}}